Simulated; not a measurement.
{"formula": "Ti2CoPt9", "space_group": "P4/mmm", "property": "plasma frequency and Fermi velocity", "method": {"name": "r²SCAN", "program": "The DFT code and BoltzTraP2 26.3.1", "known_error": "In our tests on 28 metals, its plasma frequencies missed the measured ones by 13% in the median and were mostly too high, most of all in the magnets Fe and FeSn, at 1.7 and 2.6 times the measured."}, "notes": ["BoltzTraP2 interpolated the bands from 1836 irreducible k-points. The sums over the Fermi surface are at 300 K, without spin–orbit coupling, averaged over magnetic domains. The plasma frequency is Drude's, unscreened. All electrons are taken to have one mean free path λ, which isn't calculated. Correlations that make electrons heavier are left out.", "These are the figures of the magnetic order that is given, and can change much with that order.", "The remaining notes are on the crystal's structure and ground state.", "r²SCAN can give a metal moments that are too large, or that the real one lacks, and can choose the wrong order."], "caution": "The crystal's structure or ground state is in some doubt; see the notes after the results.", "values": {"plasma_frequency_eV": 3.18, "rms_fermi_velocity_1e5_m_per_s": 3.16, "resistivity_times_mean_free_path_1e-16_ohm_m2": 17.9, "lowest_plasma_frequency_eV": 3.17, "highest_plasma_frequency_eV": 3.21, "resistivity_times_mean_free_path_along_best_axis_1e-16_ohm_m2": 17.5, "resistivity_times_mean_free_path_along_worst_axis_1e-16_ohm_m2": 18.7}, "structure": {"cell": {"a": 3.907, "c": 11.696}, "sites": [["Ti", "2g", 0, 0, 0.3271], ["Co", "1a", 0, 0, 0], ["Pt", "1c", 0.5, 0.5, 0], ["Pt", "2e", 0, 0.5, 0.5], ["Pt", "2h", 0.5, 0.5, 0.3339], ["Pt", "4i", 0, 0.5, 0.1676]], "relaxed_in": "r²SCAN", "starting_structure": "a calculated one from the Alexandria database"}, "ground_state": {"method": "r²SCAN", "program": "dft", "energy_above_hull_meV_per_atom": 0, "magnetic_order": "antiferromagnetic", "kind_of_order_is_decided_in_this_method": false}, "notes_on_the_results": {"notes": ["The plasma frequency is 3.17 eV in the ab plane and 3.21 along c, with a root mean square of 3.18. On their own k-mesh, these sums have 0.58 states per eV and atom at the Fermi level.", "The resistivity times λ is 17.5 × 10⁻¹⁶ Ω m² in the ab plane and 18.7 along c, with a harmonic mean of 17.9.", "The remaining notes are on the crystal's structure and ground state.", "The magnetic order is undecided, since the states that were compared may fill their orbitals differently.", "In its magnetic order, a distortion shifts atoms by up to 0.02 Å, which is averaged out in the structure that is given."]}, "run_times": {"this_property": ["r²SCAN single point with band energies, 22 runs (24 atoms, 270 k-points, spin-polarised): from 59 s (bands at 50 k-points) to 4.6 min (bands at 236 k-points) on 16 vCPUs, summing to 56 min.", "BoltzTraP2, band interpolation and Boltzmann transport, 5 runs (24 atoms, 22 bands): from 6 s (50 irreducible k-points) to 28 s (1,836 irreducible k-points) on 4 vCPUs (AMD EPYC), summing to 60 s.", "Together these used 15 vCPU-hours."]}}